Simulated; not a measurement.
{"material": "amorphous Ni₆₂Nb₃₈", "family": "amorphous metals", "design": {"base": "Ni", "second": "Nb", "second_percent": 38, "third": null, "third_percent": 0, "fourth": null, "fourth_percent": 0}, "nominal_atomic_percent": {"Nb": 38.0, "Ni": 62.0}, "method": "One cell of this glass, which learned potentials quenched from the melt and DFT then relaxed. One cell's values scatter about the glass's. So fast a quench leaves more disorder than a real glass has, and the composition may really crystallise or unmix. VASP then calculated the cells in r²SCAN at one k-point, without spin. A cell counts as relaxed if no force is over 0.15 eV/Å. For the moduli, our DFT code relaxed the atoms of this cell further, to a tolerance of 0.01 eV/Å, in r²SCAN at one k-point, at VASP's volume and with spin treated as in VASP. Atoms moved by up to 0.40 Å, so the moduli are of a slightly different structure from the other values'. Our DFT code then relaxed the atoms again under each of six strains, at ±1%. A cell gives no moduli if an atom then moves by over 0.15 Å. One k-point is coarse for a metal, so a finer mesh could move the moduli either way. The moduli are Voigt's averages, an upper bound. Neighbours are counted within the mean of their solid-angle shells, and their means are over the atoms. The mean bond length averages each kind of bond's median. The formation energy is from the elements' crystals and molecules, whose runs had their own cutoff and k-meshes, with no correction.", "check_against_measurements": {"summary": "Against measurements on amorphous metals, this method's mean error, and its root-mean-square error in a change, were: density 3% high and 9% (31 cases); Young's modulus 9% low and 17% (58 cases, and 2 with no value). Over amorphous materials of all sorts, they were 1% high and 2% for 50 bond lengths, and 1% high and 13% for 53 coordination numbers. No formation energy or thermal conductivity was compared. Magnetisations were compared almost only for alloys rich in Fe, Co and Ni. The spins start parallel, so a dilute alloy can keep a moment here and really be no ferromagnet, as Co₄₅Y₅₅ did, with 0.12 T. Moduli for which DFT relaxed the atoms under strain, as here, weren't compared with measurements. In those that were, a learned potential proposed how the atoms shift, which relaxes them less fully, and so gives stiffer values. So this record's method is probably further below measured moduli, on average, than that comparison shows.", "properties": {"density": {"bar": "missed, with an error in a change of 9%, against a bar of 5.5% and 80% for predicting no change", "least_change_taken_as_resolved": "10%"}, "Young's modulus": {"bar": "unchecked", "least_change_taken_as_resolved": "22%"}}}, "atoms_in_the_cell": {"Nb": 38, "Ni": 62}, "density_g_per_cm3": 8.902, "youngs_modulus_gpa": 123.466, "mean_coordination": 12.32, "mean_bond_length_angstrom": 2.677, "formation_energy_ev_per_atom": -0.109, "bulk_modulus_gpa": 208.033, "shear_modulus_gpa": 44.061, "failures": [], "structure_from_the_learned_potential": {"cubic_cell_side_angstrom": 11.024, "positions_angstrom": {"Nb": [[2.162, 10.604, 6.474], [0.479, 4.213, 9.735], [9.264, 4.647, 1.11], [8.409, 0.726, 3.353], [4.698, 10.466, 0.926], [6.996, 3.349, 10.609], [10.777, 6.745, 10.552], [9.373, 1.427, 0.854], [2.81, 6.17, 10.921], [9.926, 4.507, 5.23], [2.337, 6.44, 3.094], [1.56, 4.534, 7.085], [10.372, 6.478, 7.471], [0.177, 1.971, 7.583], [4.719, 8.151, 3.558], [7.094, 0.807, 9.654], [5.17, 3.098, 1.891], [6.473, 10.392, 5.316], [10.0, 10.911, 9.519], [5.912, 6.584, 10.246], [3.108, 7.037, 6.15], [4.314, 1.136, 5.77], [11.019, 10.327, 4.529], [8.982, 8.739, 6.474], [5.39, 5.35, 4.055], [2.641, 1.476, 1.863], [8.06, 9.661, 0.973], [4.652, 3.839, 6.651], [2.862, 2.066, 8.628], [8.528, 8.294, 9.227], [6.594, 2.841, 4.727], [8.581, 5.249, 9.306], [10.619, 7.673, 4.141], [7.454, 7.133, 2.801], [1.84, 9.118, 10.581], [1.23, 3.394, 3.643], [4.457, 10.819, 8.486], [5.63, 8.407, 7.76]], "Ni": [[3.004, 4.707, 4.916], [0.702, 1.767, 10.075], [0.97, 5.182, 1.184], [10.733, 10.529, 7.1], [7.476, 4.648, 6.218], [9.65, 7.572, 1.835], [6.696, 5.128, 1.364], [7.545, 3.126, 8.093], [4.213, 8.5, 10.137], [3.978, 10.524, 3.579], [9.726, 3.899, 7.561], [2.747, 0.461, 10.641], [2.074, 0.815, 4.222], [9.389, 2.657, 9.732], [0.951, 7.815, 1.625], [0.178, 1.073, 2.731], [5.685, 1.086, 3.293], [7.549, 6.746, 7.465], [6.47, 1.327, 6.983], [5.841, 8.221, 1.074], [4.627, 6.23, 1.711], [4.714, 4.432, 10.834], [3.853, 2.733, 3.945], [5.473, 6.143, 6.459], [10.574, 5.512, 3.052], [5.275, 2.568, 8.732], [9.77, 3.018, 3.162], [0.58, 0.072, 0.607], [6.524, 7.922, 5.271], [8.495, 9.162, 3.98], [3.251, 4.47, 8.92], [8.004, 4.791, 3.568], [0.958, 5.955, 5.152], [2.205, 2.445, 5.96], [10.339, 9.051, 0.034], [8.505, 6.623, 5.15], [7.381, 10.219, 7.814], [8.857, 1.181, 7.783], [1.656, 6.672, 8.652], [1.831, 10.093, 2.352], [6.776, 0.92, 1.129], [2.26, 8.808, 4.381], [0.109, 8.679, 8.676], [4.247, 9.346, 5.893], [6.409, 9.898, 2.791], [10.222, 9.909, 2.261], [0.412, 2.917, 1.165], [1.457, 10.83, 8.775], [8.054, 6.954, 0.247], [4.085, 6.575, 8.473], [3.082, 4.314, 2.132], [4.725, 1.769, 10.888], [3.328, 8.276, 1.449], [8.819, 0.088, 5.711], [6.39, 9.453, 10.021], [7.588, 2.923, 2.167], [2.832, 8.748, 8.087], [5.998, 4.906, 8.525], [2.56, 3.272, 11.011], [10.918, 1.752, 5.099], [8.693, 2.451, 5.801], [0.824, 8.311, 6.368]]}}, "structure_relaxed_by_dft": {"cubic_cell_side_angstrom": 11.018, "positions_angstrom": {"Nb": [[2.08, 10.904, 6.549], [0.354, 4.238, 9.816], [9.271, 4.677, 1.115], [8.428, 0.681, 3.38], [4.668, 10.481, 0.861], [6.782, 3.368, 10.239], [10.709, 6.757, 10.615], [9.335, 1.539, 0.824], [2.776, 6.111, 10.951], [9.681, 4.469, 5.301], [2.325, 6.403, 3.173], [2.109, 4.67, 7.515], [10.688, 6.39, 7.52], [0.225, 2.191, 7.646], [4.563, 8.15, 3.725], [7.094, 0.611, 9.801], [5.249, 2.838, 1.927], [6.391, 10.031, 5.273], [9.929, 10.895, 9.546], [5.811, 6.466, 10.228], [2.575, 7.215, 6.146], [4.437, 1.149, 5.893], [10.939, 10.376, 4.542], [9.092, 8.645, 6.423], [5.306, 5.142, 3.752], [2.549, 1.517, 1.784], [8.026, 9.673, 1.02], [4.891, 3.811, 6.619], [2.952, 2.055, 8.656], [8.46, 8.206, 9.129], [6.961, 2.882, 4.657], [8.503, 5.334, 9.417], [0.012, 7.611, 4.322], [7.209, 7.253, 2.764], [1.734, 9.09, 10.652], [1.295, 3.353, 3.703], [4.455, 10.654, 8.536], [5.582, 8.19, 7.676]], "Ni": [[3.122, 4.746, 5.011], [0.652, 1.807, 10.134], [0.95, 5.199, 1.268], [10.565, 10.831, 7.093], [6.991, 5.095, 5.655], [9.585, 7.353, 2.116], [6.748, 5.114, 1.242], [7.398, 3.425, 7.63], [4.113, 8.413, 10.105], [4.039, 10.58, 3.588], [9.67, 4.002, 7.663], [2.707, 0.418, 10.643], [2.143, 0.815, 4.218], [9.245, 2.695, 9.732], [0.887, 7.793, 1.686], [0.14, 1.058, 2.759], [5.798, 1.048, 3.51], [8.22, 6.379, 7.09], [6.728, 1.216, 6.679], [5.725, 8.247, 1.028], [4.625, 6.292, 1.742], [4.649, 4.429, 0.258], [3.929, 2.715, 4.03], [4.842, 6.361, 5.981], [10.6, 5.425, 3.199], [5.443, 2.118, 8.423], [9.735, 2.955, 3.263], [0.485, 0.051, 0.631], [6.749, 7.585, 5.275], [8.522, 9.104, 3.942], [4.204, 4.224, 9.064], [8.011, 4.889, 3.368], [0.905, 5.428, 5.308], [2.288, 2.59, 6.012], [10.17, 8.977, 0.095], [8.828, 6.687, 4.677], [7.339, 10.097, 7.786], [8.734, 1.24, 7.928], [1.625, 6.918, 8.885], [1.909, 10.096, 2.318], [6.76, 0.941, 1.217], [2.195, 9.134, 4.487], [10.981, 8.75, 8.727], [4.089, 9.402, 6.023], [6.348, 9.888, 2.776], [10.273, 9.797, 2.303], [0.438, 2.951, 1.242], [1.338, 10.888, 8.839], [7.999, 7.121, 0.294], [3.881, 6.516, 8.389], [3.117, 4.269, 2.175], [4.725, 1.819, 10.714], [3.29, 8.239, 1.458], [8.609, 10.969, 5.746], [6.368, 9.244, 9.976], [7.646, 2.973, 2.035], [2.716, 8.862, 8.125], [6.17, 5.523, 8.008], [2.537, 3.364, 10.911], [0.076, 1.698, 5.188], [8.958, 2.24, 5.889], [0.695, 8.758, 6.518]]}}, "run_times": ["tight r²SCAN relaxation in our DFT code, 6 runs (100 atoms): 31 to 124 s each on 16 vCPUs (AMD EPYC, Intel Xeon).", "r²SCAN relaxations in our DFT code at a strain of each sign, 13 runs (100 atoms): 61 to 150 s each on 16 vCPUs (AMD EPYC, Intel Xeon)."]}